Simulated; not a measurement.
{"fragment": "Co(CH2CHCH2)(CO)3", "formula": "CoC6H5O3", "covered_by": "H*, 24 in the cell, or 15.4 a nm²", "face": "CoSi(100)", "about": "Part of a network of reactions for the thermal atomic layer deposition of CoSi on itself. The slab was cut from the crystal at rev-vdW-DF2's lattice (a = 4.419 Å), and is 7.5 Å thick, with its lowest 50% of atoms held and Co and Si outermost. In rev-vdW-DF2 it had the lowest surface energy, by only 1 to 3%, of 29 endings of 6 low-index faces that aren't polar, each in its smallest cell, at chemical potentials midway between those of the film's equilibria with its two neighbouring solids. In rev-vdW-DF2's tests of this slab with Cl, CO and an adatom, a finer k-mesh than the energies' moved an energy of adsorption by up to 0.008 eV (0.5%), a wider cell (where the site was the same) by 0.005 eV (0.3%), and more held layers by 0.01 eV (0.7%), where the percentages are of those energies' mean size. The clean slab has no moment in rev-vdW-DF2, but r²SCAN+rVV10 has a magnetic state that is 20 meV an atom lower, which isn't used.", "method": "Plane-wave PAW DFT in our DFT code. rev-vdW-DF2 made the structures and vibrations, from starts that learned potentials proposed, and r²SCAN+rVV10, optB88-vdW and RPBE are single points on those structures. optB88-vdW is close kin to rev-vdW-DF2, so their agreement shows little. RPBE has no dispersion, so it binds large fragments too weakly, to the slab and to each other. A star marks what is adsorbed. Energies are electronic, with no zero-point energy unless they say so. PET-MAD ran with D3 dispersion. The slab is Co64Si64, with its lowest 64 atoms held, in a cell of 1.56 nm² by 27.5 Å, with a dipole correction. Its k-mesh is 2×2 shifted for structures and 2×2 shifted for energies, which are extrapolated from a Gaussian smearing of 0.2 eV. Each energy had a search for lower electronic states. rev-vdW-DF2's also tested for a magnet, and the other methods have spin only where it found one. In a bond or a structure the slab's atoms are marked (s) and the layer's (l), and z is from the slab's highest atom under the layer alone. Atoms count as bonded within 1.22 times the sum of their covalent radii plus 0.1 Å, and hollows of different stacking aren't told apart. Wavenumbers are with the slab held still, so by the reduced mass the stretch of a bond to one of its atoms is too low, by up to about half where that atom is much the lighter. The layer is held still too, so the stretch of a heavy atom's bond to one of its light atoms can be several times too low. The layer's copies are spectators, and whatever the equation names is added to them. Every structure has that same count, which stay whole on the slab but are arranged anew, and its energy is taken against the layer alone, as its own search arranged it, which needn't be the lowest way. What is added can squeeze the spectators into the rest of a small cell, which can cost more than on a wide face at this coverage. Only a metal atom that is added, bare or in a complex, may bond to spectators, and not if one of its ligands is their like. Any other bond to one counts as another species, and so as another step. Whether such a layer would form, or last at a process's temperature, isn't tested here.", "the_layer_alone_in_rev-vdW-DF2": {"copies_by_their_bonds": {"H to 1 Co and 1 Si": 24}}, "known_errors": ["Against 9 binding energies of H, O and small molecules on Ru, Rh and Ir, derived from measurements, the mean absolute error was 0.33 eV (29% of the mean size) in rev-vdW-DF2, 0.49 (43%) in r²SCAN+rVV10, 0.33 (29%) in optB88-vdW and 0.29 (25%) in RPBE. In rev-vdW-DF2, all of them were too strong. RPBE's error is mostly that of NH₃ and two alkanes, which it binds too weakly or not at all. In rev-vdW-DF2, 7 differences between them of over 0.2 eV (0.61 on average) were 25% off, and 100% had the right sign. So rev-vdW-DF2 missed our pass mark (0.2 eV and 25%, with differences under 50% off and 85% right in sign). Trends between faces are barely tested. No measured case had a halogen, a precursor or a large ligand, or was on Mo or a compound.", "In all 26 whole reactions that were checked against tabulated enthalpies (of metal halides, carbonyls and RuO₄), all four methods put the way from the gaseous precursor to the film too far uphill, by a mean 1.6 to 1.9 eV a molecule (47% to 57% of the mean size). Their spread doesn't show this error, and how it's shared among the steps is unknown.", "That check is of clean faces. Among spectators only two values were checked, water's binding among O on Ru and CO's barrier to burning among O on Rh (with 0.44 of a layer, against the measured 0.5), and the mean absolute error was 0.18 eV (20% of the mean size) in rev-vdW-DF2, 0.33 (37%) in r²SCAN+rVV10, 0.18 (21%) in optB88-vdW and 0.27 (30%) in RPBE. These are too few for a pass.", "A lower arrangement may exist. A fragment that is no step's reactant has seldom had such a start.", "Of 161 random states and tops on covered faces, a search twice as long from another seed found one lower by over 0.1 eV for 29 (18%), by 1.12 eV at most, and only a higher one for 25. It found one for 1 of the 2 that had none.", "In 14 random cases with no spin in the narrower cells, VASP's r²SCAN+rVV10 gave the saddles' heights over their two ends within 0.008 eV of this program's on average (1.0% of their mean size), and 0.04 eV at worst."], "search": "The learned potential PET-MAD relaxed 56 starts, and then 48 changes to the lowest. The starts brought the free molecule down onto the layer or into a hole in it, or took its poses from the clean face, so a lower form may lie behind a barrier. Some were set aside, as two spectators came within bonding distance (10 starts); it broke up (1 start). Another learned potential relaxed the lowest again. DFT relaxed 5 of the proposed structures. The given state is from one that was taken from the path of a step.", "reaction": "Co(CH2CHCH2)(CO)3(g) → Co(CH2CHCH2)(CO)3*", "its_energy_eV": {"covered": {"rev-vdW-DF2": -0.8, "r²SCAN+rVV10": -0.99, "optB88-vdW": -0.75, "RPBE": 1.11, "range": "2.10 eV, 230% of their mean size (0.24 eV without RPBE)", "signs": "differ, but only by RPBE's"}, "clean": {"rev-vdW-DF2": -2.01, "r²SCAN+rVV10": -2.34, "optB88-vdW": -1.94, "RPBE": -0.17}}, "rise_from_the_clean_face_eV": {"rev-vdW-DF2": 1.2, "r²SCAN+rVV10": 1.36, "optB88-vdW": 1.19, "RPBE": 1.28, "range": "0.17 eV, 14% of their mean size (0.17 eV without RPBE)", "signs": "agree"}, "entrance": "PET-MAD pressed the molecule through the layer onto the slab and lifted it off in several ways, and DFT relaxed only the highest point of the lowest one or two, with the height of its centre held and springs that keep its bonds from stretching far, which can raise it. A point whose layer then moved by over 0.8 Å is passed over, so the easiest way in may be lower. It lay 1.9 Å from the slab, and at 0.07 eV against the free molecule in rev-vdW-DF2. So no clear barrier over the gas was seen, but the potential may hide one further in. The layer moved by up to 0.5 Å in that relaxation, so a point further in may lie higher.", "in_rev-vdW-DF2": {"bonded": "Co to 1 Co and 1 Si; C to 1 Co (×2)", "bonded_on_the_clean_face": "Co to 2 Co and 1 Si; C to 1 Co (×2); C to 1 Co and 1 Si; O to 1 Si", "bonds_to_the_slab_Å": {"Co1–Si(s)": [2.36], "Co1–Co(s)": [2.61], "C2–Co(s)": [2.06], "C10–Co(s)": [1.87]}, "own_bonds_Å": {"Co1–C5": 2.22, "C2–C5": 1.51, "Co1–C7": 2.14, "C5–C7": 1.39, "Co1–C10": 1.99, "C10–O11": 1.18, "Co1–C12": 1.77, "C12–O13": 1.16, "Co1–C14": 1.77, "C14–O15": 1.15}, "bader_charge_e": -0.61, "bader_charges_e": {"Co1": 0.47, "C2": -0.17, "C5": -0.06, "C7": -0.11, "C10": 0.72, "O11": -1.13, "C12": 0.89, "O13": -1.14, "C14": 0.95, "O15": -1.11}, "work_function_eV": {"the_layer_alone": 4.58, "with_it": 4.81}, "wavenumbers_cm-1": "38 57 69 84 99 122 127 144 164 180 232 258 293 362 369 384 410 418 458 465 488 513 527 552 558 635 740 872 915 929 1029 1075 1170 1251 1364 1394 1495 1774 1945 2005 2880 2939 2993 3023 3117", "to_the_nearest_spectators_Å": ["H9–H(l) 1.94", "O11–H(l) 2.48", "H9–H(l) 2.48"], "structure_Å": "Co1 0.00 0.00 2.20; C2 -1.97 2.55 2.00; H3 -2.96 2.10 2.21; H4 -2.03 3.60 2.34; C5 -0.96 1.88 2.89; H6 -1.37 1.56 3.86; C7 0.42 2.00 2.84; H8 1.02 1.89 3.74; H9 0.90 2.56 2.03; C10 1.94 0.08 1.77; O11 2.91 0.28 2.42; C12 -1.60 -0.70 2.43; O13 -2.62 -1.09 2.83; C14 0.57 -0.88 3.64; O15 0.89 -1.47 4.57; Si(s) -0.78 0.61 0.06; Co(s) 1.41 -0.34 0.03; Co(s) -1.71 2.72 -0.03; H(l) -0.09 2.81 0.38; H(l) 4.37 -0.45 0.55; H(l) 1.69 4.72 1.11"}, "doubts": ["Some of these results are doubtful; see the notes after them."], "notes_on_the_results": {"doubts": ["In rev-vdW-DF2 1 of 5 starts of Co(CH2CHCH2)(CO)3* didn't stay as they were. The lowest of those bonded to a spectator, or changed or pushed off one, 0.06 eV below the given state, which may be short-lived.", "Co(CH2CHCH2)(CO)3* on the clean face has a moment, but r²SCAN+rVV10 would make the whole slab a magnet. So that method ran without spin, and its energy includes rev-vdW-DF2's change with spin, of -0.00 eV.", "In rev-vdW-DF2 2 of 6 starts of Co(CH2CHCH2)(CO)3* on the clean face didn't stay as they were. The lowest of those became Co(CH2CHCH2)(CO)2* + CO*, 0.00 eV below the given state, which may be short-lived."]}, "run_times": ["a search for a fragment's layers with the learned potential PET-MAD (165 atoms): 6,448 s on 16 vCPUs (Intel Xeon).", "anneals by molecular dynamics, and relaxations with a learned potential, and not DFT (152 atoms): 93 s on one shared H100.", "relaxations with a learned potential, and not DFT, 2 runs (152 to 167 atoms): 2 s each on one shared H100.", "rev-vdW-DF2 relaxation of a slab in our DFT code, 9 runs (152 to 167 atoms): 98 to 798 s each on 16 vCPUs (AMD EPYC, Intel Xeon).", "rev-vdW-DF2 single point on a slab in our DFT code, with a search for lower electronic states, 5 runs (152 to 167 atoms): 54 to 1,753 s each on 16 vCPUs (AMD EPYC, Intel Xeon).", "a search for a fragment's poses with the learned potential PET-MAD (143 atoms): 3,067 s on 16 vCPUs (AMD EPYC).", "a search for a fragment's poses among spectators with the learned potential PET-MAD (167 atoms): 1,666 s on 16 vCPUs (AMD EPYC).", "r²SCAN+rVV10 single point on a slab in our DFT code, with a search for lower electronic states, 3 runs (152 to 167 atoms): 300 to 405 s each on 16 vCPUs (AMD EPYC, Intel Xeon).", "optB88-vdW single point on a slab in our DFT code, with a search for lower electronic states, 3 runs (152 to 167 atoms): 91 to 184 s each on 16 vCPUs (Intel Xeon).", "RPBE single point on a slab in our DFT code, with a search for lower electronic states, 3 runs (152 to 167 atoms): 51 to 238 s each on 16 vCPUs (AMD EPYC, Intel Xeon).", "rev-vdW-DF2 force constants of an adsorbate by finite differences in our DFT code, 3 runs (167 atoms): 1,130 to 2,406 s each on 16 vCPUs (AMD EPYC, Intel Xeon).", "rev-vdW-DF2 relaxation with a molecule's height held in our DFT code, with the learned potential PET-MAD choosing the steps, 2 runs (167 atoms): 449 to 1,497 s each on 16 vCPUs (AMD EPYC, Intel Xeon)."]}